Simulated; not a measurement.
{"molecule": "Ti(CF3)Cl3", "what": "The cross section and rate for the ionisation of trichloro(trifluoromethyl)titanium by electrons, with its polarisability, in the gas", "formula": "CCl3F3Ti", "ligands": {"CF3": "trifluoromethyl"}, "about": "Each species is calculated as one molecule in vacuum, in its lowest form found. Molecules are chosen to fill series, and some have never been made.", "series": ["The ions of M(CF3)Cl3, in the gas", "The ions of TiCl3X, in the gas", "The ions of Ti(CF3)₄₋ₙClₙ, in the gas"], "method": {"structure": "The lowest form found of the neutral, a singlet, from starts that the learned potential OrbMol-v2 proposed. It was relaxed in ωB97X-D3(BJ), in PySCF.", "cross_section": "The binary-encounter-Bethe (BEB) model of Kim and Rudd (Phys. Rev. A 50, 3954), a formula with no fitted constant, on the binding and kinetic energies of Hartree–Fock orbitals from PySCF 2.15.1. Those are in def2-TZVP. The level with the largest share (98%) of the orbital that ωB97X-D3(BJ)'s ion lacks is moved to ωB97M-V's vertical ionisation energy, as is any that lies above that, and the others keep Hartree–Fock's energies, which are often too deep. The rates depend strongly on those levels, so they're rougher than the peak. It's the total over all the ions that a collision gives, but leaves out excitation followed by autoionisation. Orbitals of like energies are listed together. Atoms beyond Ne have that basis uncontracted, and SBKJC core potentials, after Huo and Kim (Chem. Phys. Lett. 319, 576). Ionisation from those cores is left out.", "on_G₀W₀'s_levels": "The same sum, on ωB97X-D3(BJ)'s orbitals in that basis, with their binding energies from PySCF's G₀W₀ (density-fitted, by analytic continuation), and with no level moved. Each estimates a band of the photoelectron spectrum, without spin–orbit coupling, though beyond about 20 eV a real band often breaks up into satellites. Levels that DFT puts deeper than 40 eV only keep DFT's energies, and are marked so. A level's make-up is Löwdin's, in the free atoms' orbitals.", "dipole_and_polarisability": "ωB97M-V without its VV10 term, in PySCF, with all electrons in x2c-TZVPPall and diffuse functions. The polarisability is the electronic part alone, from the dipole in small static fields."}, "checks_against_measurements": ["On 1 measured peak cross section of a transition metal's compound, BEB on Hartree–Fock's levels is off by 0.30 Å² (2.0%), but that is too few to judge. BEB on G₀W₀'s levels is off by 9.7%.", "The rates, and the cross sections away from the peak, aren't checked.", "On 23 measured first photoelectron bands of transition metals' compounds (mostly closed shells), G₀W₀ is off by a mean of 0.25 eV (2.6%) and at most 0.7 eV, which passes the limit of 5% that was set beforehand. Their deeper levels aren't checked.", "On 16 measured polarisabilities (of hydrides, halides, three metallocenes and OsO4), ωB97M-V is off by a mean of 0.31 Å³ (3.6%), which passes the limit of 6% that was set beforehand, as do its trends. It had no case like this one, so this counts as unchecked."], "vertical_ionisation_energy_eV": {"ωB97M-V": 11.32, "PBE0-D3(BJ)": 11.12, "r²SCAN-D4": 10.84, "B2GP-PLYP-D3(BJ)": 11.13}, "Hartree–Fock_orbitals_[binding_eV,kinetic_eV,electrons]": [[13.2, 24.2, 2], [13.4, 69.8, 2, "moved to the ionisation energy"], [13.7, 24.3, 4], [14.1, 24.1, 2], [14.4, 23.7, 4], [15.2, 32.8, 4], [15.7, 27.0, 2], [17.9, 94.4, 2], [18.4, 90.6, 4], [19.5, 84.9, 4], [22.2, 65.6, 2], [22.5, 75.8, 4], [26.4, 80.2, 2], [30.3, 16.3, 6], [44.7, 105.3, 4], [47.1, 92.1, 2], [55.1, 66.4, 6], [85.6, 37.7, 2], [312.8, 436.5, 2], [717.0, 1013.4, 6]], "BEB_cross_section_Å²": {"12 eV": 0.0388, "15 eV": 0.667, "20 eV": 3.65, "30 eV": 8.56, "50 eV": 13.3, "70 eV": 14.8, "100 eV": 15.0, "200 eV": 12.7, "500 eV": 7.85, "1000 eV": 4.87}, "its_peak": {"eV": 89, "Å²": 15.1}, "BEB_rate_coefficient_for_Maxwellian_electrons_m³_per_s": {"kT = 2 eV": {"value": 1.1e-16, "with_the_methods'_highest_and_lowest_ionisation_energies": [1.1e-16, 1.2e-16]}, "kT = 3 eV": {"value": 1.4e-15, "with_the_methods'_highest_and_lowest_ionisation_energies": [1.4e-15, 1.4e-15]}, "kT = 5 eV": {"value": 1.2e-14, "with_the_methods'_highest_and_lowest_ionisation_energies": [1.2e-14, 1.3e-14]}, "kT = 10 eV": {"value": 8.2e-14, "with_the_methods'_highest_and_lowest_ionisation_energies": [8.2e-14, 8.3e-14]}}, "on_G₀W₀'s_levels": {"G₀W₀_levels_[binding_eV,kinetic_eV,electrons,make-up]": [[11.6, 77.2, 2, "40% F 2p, 21% Ti 3d"], [12.3, 24.6, 2, "100% Cl 3p"], [12.8, 26.1, 4, "93% Cl 3p"], [13.2, 25.2, 4, "89% Cl 3p"], [13.3, 25.9, 2, "87% Cl 3p"], [13.8, 36.0, 4, "77% Cl 3p"], [14.3, 28.6, 2, "84% Cl 3p"], [15.3, 96.4, 2, "100% F 2p"], [15.9, 90.5, 4, "97% F 2p"], [16.9, 85.3, 4, "99% F 2p"], [19.2, 61.9, 2, "62% F 2p, 28% C 2p"], [20.1, 77.6, 4, "76% F 2p"], [23.3, 84.4, 2, "58% F 2p, 20% F 2s"], [25.2, 16.5, 6, "90% Cl 3s"], [38.1, 105.8, 4, "82% F 2s"], [40.5, 90.6, 2, "69% F 2s"], [47.1, 65.2, 6, "98% Ti 3p", "DFT's"], [72.4, 37.0, 2, "97% Ti 3s", "DFT's"], [286.2, 435.9, 2, "100% C 1s", "DFT's"], [675.1, 1012.8, 6, "100% F 1s", "DFT's"]], "BEB_cross_section_Å²": {"12 eV": 0.0189, "15 eV": 1.37, "20 eV": 5.1, "30 eV": 10.8, "50 eV": 16.0, "70 eV": 17.5, "100 eV": 17.5, "200 eV": 14.6, "500 eV": 8.95, "1000 eV": 5.53}, "its_peak": {"eV": 84, "Å²": 17.7}, "BEB_rate_coefficient_for_Maxwellian_electrons_m³_per_s": {"kT = 2 eV": 1.8e-16, "kT = 3 eV": 2.1e-15, "kT = 5 eV": 1.7e-14, "kT = 10 eV": 1e-13}, "agreement": "Its first level, at 11.62 eV, is 3% above ωB97M-V's vertical ionisation energy. Its peak is 17% above that on Hartree–Fock's levels, and its rate at kT = 3 eV is 50% above theirs."}, "in_ωB97M-V": {"dipole_moment_D": 1.56, "mean_polarisability_Å³": 14.2}, "atoms_in_ωB97X-D3(BJ)_Å": "Ti 0.000 0.000 0.000; F -2.310 -0.202 1.719; C -1.314 0.682 1.516; F -0.669 0.851 2.686; F -1.873 1.861 1.181; Cl 1.484 1.556 -0.125; Cl 0.731 -1.876 0.766; Cl -1.270 -0.173 -1.731", "run_times": ["ωB97X-D3(BJ) relaxations of a neutral species, with its vibrations, and its single points in four functionals and with spin–orbit coupling, and its ions at that structure, its Hartree–Fock orbitals and its dipole in small fields, in PySCF (8 atoms): 878 s on 8 vCPUs (AMD EPYC).", "ωB97X-D3(BJ) single points of a neutral and its cation, with the neutral's Hartree–Fock orbitals and G0W0 levels, in PySCF (8 atoms): 186 s on 8 vCPUs (AMD EPYC)."]}